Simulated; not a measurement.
{"formula": "Cu3TaTe4", "space_group": "P-43m", "property": "point defect", "of": {"defect": "Dy on Cu's site"}, "method": {"name": "HSE06 supercell at one k-point, with the atoms held where r²SCAN+rVV10 left them after a search in PBEsol, and corrected for its size, with the 4f electrons of Dy held in the core, as many as Dy³⁺ has", "program": "VASP 6.6.1, with our DFT code for the band gap and the permittivities, and pydefect 0.10.1 for the correction", "known_error": "This sort of defect wasn't checked systematically, but donors' levels deeper than 0.1 eV were 0.3 eV from measured ones on average, and anion vacancies' 0.5 eV; any level at which the 4f shell of Dy gains or loses an electron is missing, and so is any charge that needs one."}, "notes": ["Charges from +2 to −2 were calculated, in a supercell of 48 atoms whose images lie 10.2 Å apart. There, at one mean-value k-point, away from Γ, VASP relaxed 22 defect structures with PBEsol, and then, with r²SCAN+rVV10, the best at each charge that the defect held. A relaxation stops, often at its first step in the second functional, once it is predicted to gain under 4 meV more in the first or 8 meV in the second, and that gain is counted. One that runs out of steps may have up to 50 meV left. The size correction (after Kumagai and Oba) uses a static permittivity of 9.2.", "The 4f electrons of Dy are held in the core, so any band edge, level or trapping that they would bring is left out.", "The remaining notes are on the crystal's structure and ground state.", "r²SCAN+rVV10 puts Cu's and Ag's filled d levels too high, so such a compound's gap is typically 0.6 to 1.1 eV too narrow, and can close."], "caution": "Some of these results are doubtful; see the notes after them.", "structure": {"cell": {"a": 5.903}, "sites": [["Cu", "3c", 0, 0.5, 0.5], ["Ta", "1b", 0.5, 0.5, 0.5], ["Te", "4e", 0.2409, 0.2409, 0.2409]], "relaxed_in": "r²SCAN+rVV10", "starting_structure": "a calculated one from the Materials Project"}, "values": {"host_band_gap_eV": 1.72, "stable_charges": [2, 1, 0, -1], "transition_levels": [{"charges": "+2/+1", "above_valence_band_eV": 0.42, "below_conduction_band_eV": 1.3}, {"charges": "+1/0", "above_valence_band_eV": 1.17, "below_conduction_band_eV": 0.55}, {"charges": "0/-1", "above_valence_band_eV": 1.56, "below_conduction_band_eV": 0.16}]}, "ground_state": {"method": "r²SCAN+rVV10", "program": "our DFT code", "energy_above_hull_meV_per_atom": 0, "magnetic_order": "none"}, "notes_on_the_results": {"notes": ["VASP then ran HSE06 on five of the defect's structures and on the perfect cell, with the atoms held. Those are the states that were stable in r²SCAN or might become so, and the hybrid hasn't tested any other charge. The valence-band top is the perfect cell's highest level, moved by r²SCAN's step from its k-point to the true top, and the gap of 1.7 eV is HSE06's by our DFT code. These values leave out spin–orbit coupling, which narrows the ground state's gap by 0.09 eV.", "As the Fermi level rises through the gap, the defect's charge goes from +2 to +1, then 0, then −1. (+2/+1) lies 0.42 eV above the valence-band top and 1.30 eV below the conduction-band bottom. (+1/0) lies 1.17 eV above the valence-band top and 0.55 eV below the conduction-band bottom. (0/−1) lies 1.56 eV above the valence-band top and 0.16 eV below the conduction-band bottom.", "Counting from the valence-band top, the study from r²SCAN+rVV10's energies, in the same gap, has (+2/+1) at 0.48 eV; (+1/0) at 1.19 eV; (0/−1) at 1.57 eV.", "At a charge of +2, it has 5 Te at 2.87 to 3.16 Å, 2 Cu at 3.05 to 3.08 Å and 1 Ta at 3.13 Å, where Cu had 4 Te at 2.59 Å and 2 Ta at 2.95 Å (of which 1 Ta is now 4.17 Å away and 1 Te is now 4.12 Å away), and lies 2.0 Å off the site, and one Te atom has moved 0.8 Å away from the defect's site. At a charge of +1, with one unpaired electron and 85% of the atoms' spin on one Ta and one Dy, it has 5 Te at 2.90 to 3.19 Å, 1 Ta at 3.01 Å and 2 Cu at 3.06 Å, where Cu had 4 Te at 2.59 Å and 2 Ta at 2.95 Å (of which 1 Ta is now 4.20 Å away and 1 Te is now 4.17 Å away), and lies 1.9 Å off the site, and one Te atom has moved 0.7 Å away from the defect's site. At a charge of 0, it has 5 Te at 2.90 to 3.24 Å, 1 Ta at 3.00 Å and 2 Cu at 3.13 Å, where Cu had 4 Te at 2.59 Å and 2 Ta at 2.95 Å (of which 1 Ta is now 4.08 Å away and 1 Te is now 4.01 Å away), and lies 1.8 Å off the site, and one Te atom has moved 0.8 Å away from the defect's site. At a charge of −1, with one unpaired electron and 71% of the atoms' spin on two Ta, it has 4 Te at 2.88 to 3.00 Å and 2 Ta at 3.11 to 3.18 Å, where Cu had 4 Te at 2.59 Å and 2 Ta at 2.95 Å, and lies 0.5 Å off the site.", "At a charge of +2 it has moved so far that it is really an interstitial beside a vacancy. Only the nearest neighbours are listed, so longer bonds may be left out.", "In r²SCAN another spin lay about as low at a charge of 0. The hybrid wasn't run with that spin, so such a charge may be more stable than it seems here."]}, "run_times": {"this_property": ["Our DFT code, r²SCAN single point, 2 runs (8 atoms): 6 s (54 k-points) and 14 s (256 k-points) on 4 vCPUs.", "Our DFT code, r²SCAN single point with band energies, 3 runs (8 atoms): from 7 s (5×5×5 k-mesh, bands at 4 k-points) to 19 s (54 k-points, bands at 29 k-points) on 4 vCPUs, summing to 38 s.", "Our DFT code, HSE06 single point with band energies (8 atoms, 5×5×5 k-mesh, bands at 6 k-points): 1.9 min on 16 vCPUs (Intel Xeon).", "Our DFT code, r²SCAN DFPT Γ-point phonons, permittivity and Born charges with their ground state (8 atoms, 5×5×5 k-mesh, further k-points of its own for the field's response): 22 s on 16 vCPUs (AMD EPYC).", "pydefect, finite-size charge corrections, 24 runs: 2 s each on 4 vCPUs, summing to 48 s.", "Its runs, timed or not, include those on the perfect crystal, and the semilocal search for the defect's structures."]}}